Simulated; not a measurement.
{"formula": "C7H7BN2O", "space_group": "P2_1/c", "property": "effective masses", "method": {"name": "r²SCAN+rVV10 without spin–orbit coupling or phonons, as the bare bands' conductivity masses, averaged over each edge's carriers at 300 K", "program": "The DFT code and BoltzTraP2 26.3.1", "known_error": "We have no test on crystals of molecules or on bands as narrow as its electrons', whose masses depend strongly on the functional, and whose real carriers often hop as small polarons."}, "notes": ["A carrier's mass is the harmonic mean over directions.", "The distance to the next band is the least at one k-point, among the states within 0.1 eV of the edge.", "Values are capped at 50 mₑ. A heavier mass is only rough, and the interpolation's noise can make it far too light.", "Coordinates of k are in the reciprocal axes of the conventional cell.", "The remaining notes are on the crystal's structure and ground state.", "In a crystal of molecules, the gap in r²SCAN+rVV10 was typically 35 to 45% narrower than by G₀W₀ in our tests."], "structure": {"cell": {"a": 7.396, "b": 7.226, "c": 12.182, "beta": 96.57}, "sites": [["C", "4e", 0.0956, 0.2013, 0.4105], ["C", "4e", 0.1082, 0.1878, 0.8175], ["C", "4e", 0.1628, 0.2356, 0.0139], ["C", "4e", 0.1951, 0.0181, 0.828], ["C", "4e", 0.2421, 0.059, 0.0261], ["C", "4e", 0.263, 0.5506, 0.4323], ["C", "4e", 0.3017, 0.5125, 0.6339], ["H", "4e", 0.0339, 0.0653, 0.4009], ["H", "4e", 0.0495, 0.2372, 0.7372], ["H", "4e", 0.1573, 0.1783, 0.5863], ["H", "4e", 0.2108, 0.5636, 0.2549], ["H", "4e", 0.2864, 0.0711, 0.2064], ["H", "4e", 0.4, 0.683, 0.8003], ["H", "4e", 0.4629, 0.5935, 0.094], ["B", "4e", 0.36, 0.7377, 0.4545], ["O", "4e", 0.4122, 0.6406, 0.8783], ["N", "4e", 0.3723, 0.6749, 0.6548], ["N", "4e", 0.3989, 0.7138, 0.0689]], "relaxed_in": "r²SCAN+rVV10", "starting_structure": "a measured one from the Crystallography Open Database"}, "values": {"electron_mass_mₑ": 7.9, "electron_masses_by_direction_mₑ": {"along b": 3.3, "at 22° from [101]": 15, "at 6° from [10−1]": "over 50"}, "electron_density_of_states_mass_mₑ": 11, "effective_density_of_conduction_states_at_300_K_per_cm3": 8.7e+20, "conduction_bottom_at": "near k = (0.28, 0, 0.35)", "distance_to_the_next_conduction_band_eV": 0.0, "hole_mass_mₑ": 2.9, "hole_masses_by_direction_mₑ": {"along a": 1.5, "along b": 3.1, "normal to the ab plane": 42}, "hole_density_of_states_mass_mₑ": 4.0, "effective_density_of_valence_states_at_300_K_per_cm3": 2e+20, "valence_top_at": "Γ", "distance_to_the_next_valence_band_eV": 0.0}, "ground_state": {"method": "r²SCAN+rVV10", "program": "dft", "energy_above_hull_meV_per_atom": 239, "magnetic_order": "none"}, "notes_on_the_results": {"notes": ["Electrons, whose edge lies at a point near k = (0.28, 0, 0.35): 3.27 mₑ along b, 15.3 at 22° from [101] and 100 at 6° from [10−1], with a harmonic mean of 7.89. Their density-of-states mass, with all bands and valleys, is 10.7 mₑ. At the edge's own wavevector, the next band lies 0.05 eV higher. Among the states within 0.1 eV of the edge, that vertical distance falls to zero.", "The remaining notes are on the crystal's structure and ground state.", "Its volume ends 8% smaller than in the measured structure from which it began. The calculation leaves out thermal and zero-point expansion."]}, "run_times": {"this_property": ["r²SCAN+rVV10 single point with band energies, 6 runs (72 atoms, 18 k-points): from 13 s (bands at 1 k-point) to 1.9 min (bands at 320 k-points) on 16 vCPUs, summing to 4.5 min.", "BoltzTraP2, band interpolation and Boltzmann transport (72 atoms, 8 bands, 262 irreducible k-points): 3 s on 4 vCPUs (AMD EPYC).", "Together these used 73 vCPU-minutes."]}}